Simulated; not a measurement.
{"material": "amorphous Ti₀.₇Nb₀.₃O₂.₁₅ on GaN", "family": "amorphous insulators on GaN and silicon carbide", "design": {"channel": "GaN", "host": "Ti", "guest": "Nb", "share": 0.3, "nitrogen": 0}, "what": "one cell of amorphous Ti₀.₇Nb₀.₃O₂.₁₅", "formula": "Nb10Ti23O71", "method": "Quenched from the melt with the learned potential PET-MAD, which also gave the vibrations, and relaxed with its cell in r²SCAN (our DFT code). The gap with vibrations is from one snapshot, so its difference from the gap at rest is noisy. A gap is at Γ. It passes over one filled level for every 20 anions, and up to as many empty ones that are spread over fewer than ten atoms. The optical permittivity is from r²SCAN in VASP.", "check_against_measurements": {"summary": "Barriers for holes were compared with 18 photoemission values from three groups, mostly of simple oxides on GaN. A change of insulator within one group's values was 0.63 eV off, against 1.03 eV for predicting no change, but among the metal oxides alone it was hardly better than predicting no change. Barriers for electrons failed the same check (1.6 eV off, no better than no change), and oxynitrides, the interface's own dipole and the other properties are unchecked.", "properties": {"barrier for holes": {"bar": "missed, with an error in a change of 0.63 eV, where 0.5 was allowed and predicting no change gives 1.03", "least_change_taken_as_resolved": "0.65 eV"}}, "failed": {"barrier for electrons": "an error in a change of 1.63 eV, against a bar of 0.50 and 1.60 for predicting no change"}}, "known_limit": "Against 12 measured cases on GaN and SiC, ten of this method's conduction edges were within about 0.8 eV, as often high as low. MgO's was about 3 eV too low, and that of an oxide of Al and Ti 1.5 eV too high. So a change in the barrier for electrons between insulators was no better than predicting none.", "caveats": ["By our own rule, a cell is partly crystallised if its cations' strongest Bragg peak is over half a perfect crystal's. Glassy ones have 0.15 to 0.4 of it, and some lie between.", "The hybrid's gaps of these glasses can miss those of real films by about 2 eV either way. Silica's is 9.9 eV against a measured 8.9 (Afanas'ev and Stesmans, 2000), and MgO's barriers on GaN are 2.3 eV for holes and 0.1 for electrons, against a measured 1.2 and 2.8 (Supardan and colleagues, 2019)."], "quench_ps": 14.4, "partly_crystallised": false, "density_g_cm3": 3.14, "optical_permittivity_zz": 3.899, "gap_ev": {"r2scan": 3.483, "hse06": 4.567, "dielectric_dependent_pbe0": 5.394, "dielectric_dependent_pbe0_with_vibrations": 5.13}, "cations": {"Nb": {"anions_around": 5.3, "median_bond_angstrom": 1.939}, "Ti": {"anions_around": 5.13, "median_bond_angstrom": 1.882}}, "largest_force_left_ev_angstrom": 0.051, "structure_from_learned_potential": {"lattice_angstrom": [[11.88, 0.0, 0.0], [0.0, 11.88, 0.0], [0.0, 0.0, 11.88]], "sites_fractional": [["O", 0.6752, 0.0373, 0.5101], ["Nb", 0.4616, 0.7934, 0.517], ["Ti", 0.1311, 0.6115, 0.782], ["O", 0.6696, 0.601, 0.3901], ["Nb", 0.6613, 0.9221, 0.6357], ["O", 0.1232, 0.4615, 0.2145], ["O", 0.281, 0.5467, 0.5202], ["Nb", 0.6382, 0.2451, 0.0064], ["O", 0.7063, 0.1204, 0.9526], ["O", 0.1042, 0.7963, 0.4311], ["Ti", 0.4894, 0.1994, 0.2033], ["O", 0.0794, 0.7496, 0.8304], ["O", 0.7432, 0.71, 0.1996], ["O", 0.7198, 0.3997, 0.3026], ["O", 0.2996, 0.8195, 0.2606], ["Ti", 0.9027, 0.6337, 0.1543], ["O", 0.7349, 0.8362, 0.7556], ["O", 0.5082, 0.5856, 0.2278], ["Ti", 0.2262, 0.8939, 0.3668], ["O", 0.5374, 0.1895, 0.3748], ["O", 0.3895, 0.3813, 0.6114], ["Ti", 0.7095, 0.7433, 0.3723], ["O", 0.1591, 0.697, 0.6494], ["O", 0.2758, 0.5464, 0.7549], ["O", 0.5122, 0.9015, 0.653], ["O", 0.8465, 0.5101, 0.5736], ["O", 0.3325, 0.2197, 0.2235], ["O", 0.4521, 0.6685, 0.6045], ["O", 0.1294, 0.2191, 0.2093], ["O", 0.5307, 0.5224, 0.001], ["Ti", 0.1793, 0.6723, 0.5113], ["Ti", 0.5912, 0.4817, 0.3202], ["Ti", 0.6619, 0.814, 0.1227], ["O", 0.8654, 0.1718, 0.5506], ["O", 0.4881, 0.7397, 0.3711], ["O", 0.8248, 0.1711, 0.3185], ["O", 0.8865, 0.9591, 0.8869], ["Ti", 0.1825, 0.5429, 0.0979], ["O", 0.1132, 0.866, 0.0383], ["Ti", 0.9275, 0.1237, 0.4188], ["O", 0.2443, 0.1693, 0.9882], ["O", 0.3062, 0.4177, 0.067], ["O", 0.9409, 0.8106, 0.2167], ["O", 0.5897, 0.2411, 0.5902], ["O", 0.2642, 0.0404, 0.3814], ["Ti", 0.4811, 0.2828, 0.4908], ["Nb", 0.2253, 0.2715, 0.0868], ["O", 0.7105, 0.0614, 0.7208], ["O", 0.3178, 0.6139, 0.1452], ["Ti", 0.9676, 0.8405, 0.3707], ["Nb", 0.5827, 0.0184, 0.3625], ["O", 0.5117, 0.4196, 0.4319], ["Ti", 0.3915, 0.5306, 0.6648], ["Ti", 0.0287, 0.9224, 0.1516], ["O", 0.6173, 0.344, 0.881], ["Ti", 0.0656, 0.7348, 0.978], ["O", 0.5121, 0.5178, 0.7604], ["O", 0.0596, 0.5812, 0.4713], ["Ti", 0.7813, 0.2875, 0.2248], ["O", 0.9317, 0.0312, 0.1202], ["O", 0.6657, 0.8924, 0.2946], ["O", 0.6721, 0.7437, 0.9803], ["O", 0.1366, 0.355, 0.6184], ["O", 0.0947, 0.9433, 0.2859], ["Ti", 0.2265, 0.1848, 0.3485], ["Nb", 0.7326, 0.1881, 0.6313], ["O", 0.5082, 0.0477, 0.2227], ["O", 0.1557, 0.5956, 0.9467], ["Nb", 0.8571, 0.4689, 0.7277], ["O", 0.0651, 0.6509, 0.1244], ["O", 0.7841, 0.3194, 0.7008], ["Ti", 0.0526, 0.3463, 0.2858], ["Nb", 0.9353, 0.3568, 0.0096], ["O", 0.471, 0.9532, 0.4359], ["Nb", 0.7901, 0.8272, 0.9108], ["Ti", 0.853, 0.0632, 0.9911], ["Ti", 0.9249, 0.5254, 0.4376], ["O", 0.914, 0.3889, 0.8607], ["O", 0.9581, 0.3826, 0.4042], ["O", 0.7642, 0.3357, 0.0605], ["O", 0.8956, 0.515, 0.0627], ["Ti", 0.6066, 0.4947, 0.8695], ["O", 0.3027, 0.8038, 0.4898], ["O", 0.4862, 0.216, 0.0469], ["Ti", 0.44, 0.4899, 0.1174], ["O", 0.3294, 0.2367, 0.4712], ["O", 0.6492, 0.8088, 0.515], ["O", 0.0696, 0.1724, 0.3984], ["O", 0.6553, 0.2063, 0.1739], ["Nb", 0.2429, 0.3837, 0.5253], ["O", 0.1893, 0.3496, 0.3779], ["O", 0.9041, 0.7371, 0.9802], ["O", 0.9229, 0.1979, 0.9766], ["O", 0.5075, 0.8017, 0.1367], ["O", 0.9324, 0.3217, 0.1851], ["O", 0.919, 0.9701, 0.4283], ["O", 0.7466, 0.5457, 0.8058], ["Ti", 0.418, 0.7234, 0.226], ["O", 0.8538, 0.7455, 0.422], ["O", 0.5072, 0.3803, 0.2041], ["O", 0.0009, 0.5423, 0.7427], ["O", 0.7476, 0.9231, 0.0418], ["O", 0.9049, 0.5717, 0.2874], ["O", 0.0955, 0.3629, 0.0224]]}, "structure_after_r2scan": {"lattice_angstrom": [[11.554, 0.055, -0.248], [0.055, 11.623, 0.091], [-0.248, 0.091, 12.473]], "sites_fractional": [["O", 0.6797, 0.032, 0.5213], ["Nb", 0.4552, 0.7912, 0.5157], ["Ti", 0.1231, 0.6343, 0.7765], ["O", 0.6991, 0.5833, 0.3805], ["Nb", 0.6604, 0.9182, 0.6398], ["O", 0.1575, 0.4778, 0.2138], ["O", 0.2625, 0.5533, 0.5301], ["Nb", 0.6327, 0.2454, 0.0173], ["O", 0.6977, 0.1267, 0.9444], ["O", 0.1, 0.7894, 0.4072], ["Ti", 0.4944, 0.1968, 0.2067], ["O", 0.0687, 0.7722, 0.8305], ["O", 0.7419, 0.6733, 0.1512], ["O", 0.7318, 0.3792, 0.3009], ["O", 0.3028, 0.8242, 0.2598], ["Ti", 0.9068, 0.6307, 0.1477], ["O", 0.7375, 0.8257, 0.7492], ["O", 0.5049, 0.5807, 0.2435], ["Ti", 0.2204, 0.8993, 0.3529], ["O", 0.5503, 0.1916, 0.3794], ["O", 0.3956, 0.3937, 0.6156], ["Ti", 0.6907, 0.7438, 0.3982], ["O", 0.1426, 0.7201, 0.6458], ["O", 0.265, 0.5586, 0.7506], ["O", 0.5056, 0.8961, 0.6446], ["O", 0.836, 0.4968, 0.5707], ["O", 0.3432, 0.2407, 0.24], ["O", 0.454, 0.663, 0.6017], ["O", 0.1264, 0.2403, 0.2342], ["O", 0.5428, 0.5727, 0.0224], ["Ti", 0.1576, 0.677, 0.5163], ["Ti", 0.6037, 0.4698, 0.3171], ["Ti", 0.6322, 0.7181, 0.0593], ["O", 0.8699, 0.1685, 0.547], ["O", 0.5055, 0.738, 0.3794], ["O", 0.8497, 0.1561, 0.3153], ["O", 0.8725, 0.9584, 0.8919], ["Ti", 0.1882, 0.5477, 0.0862], ["O", 0.0974, 0.8809, 0.044], ["Ti", 0.9394, 0.1125, 0.4299], ["O", 0.2273, 0.1663, 0.0363], ["O", 0.3211, 0.4203, 0.0669], ["O", 0.9259, 0.8063, 0.2094], ["O", 0.5983, 0.2473, 0.5904], ["O", 0.2716, 0.0427, 0.361], ["Ti", 0.4885, 0.2829, 0.485], ["Nb", 0.2266, 0.2826, 0.1168], ["O", 0.7138, 0.0546, 0.7213], ["O", 0.3269, 0.6259, 0.1337], ["Ti", 0.9556, 0.8338, 0.3589], ["Nb", 0.5881, 0.0176, 0.3719], ["O", 0.5156, 0.4198, 0.4236], ["Ti", 0.3898, 0.5373, 0.677], ["Ti", 0.0052, 0.9266, 0.1474], ["O", 0.6131, 0.3763, 0.9277], ["Ti", 0.067, 0.7467, 0.9721], ["O", 0.4974, 0.5417, 0.7913], ["O", 0.0298, 0.591, 0.4852], ["Ti", 0.8006, 0.2726, 0.224], ["O", 0.8951, 0.0338, 0.1071], ["O", 0.6821, 0.8893, 0.3323], ["O", 0.6862, 0.674, 0.9196], ["O", 0.136, 0.352, 0.624], ["O", 0.0791, 0.9524, 0.2749], ["Ti", 0.2185, 0.1951, 0.3583], ["Nb", 0.7414, 0.1803, 0.631], ["O", 0.5084, 0.0433, 0.2373], ["O", 0.1576, 0.6102, 0.9382], ["Nb", 0.8585, 0.4615, 0.7184], ["O", 0.0691, 0.6544, 0.1111], ["O", 0.8052, 0.2998, 0.7102], ["Ti", 0.0445, 0.4008, 0.2887], ["Nb", 0.9407, 0.3643, 0.0066], ["O", 0.4744, 0.9526, 0.4408], ["Nb", 0.7871, 0.8196, 0.8995], ["Ti", 0.8557, 0.0865, 0.9735], ["Ti", 0.8929, 0.5361, 0.4349], ["O", 0.9158, 0.4062, 0.8681], ["O", 0.9466, 0.3953, 0.4051], ["O", 0.787, 0.3024, 0.0638], ["O", 0.8865, 0.5129, 0.0579], ["Ti", 0.616, 0.5297, 0.8806], ["O", 0.2971, 0.8057, 0.4819], ["O", 0.4807, 0.2061, 0.0582], ["Ti", 0.4494, 0.5003, 0.1181], ["O", 0.3321, 0.2426, 0.4762], ["O", 0.6577, 0.7917, 0.5331], ["O", 0.0892, 0.1506, 0.4309], ["O", 0.6603, 0.199, 0.1746], ["Nb", 0.2392, 0.3861, 0.5348], ["O", 0.1724, 0.3619, 0.393], ["O", 0.9055, 0.7374, 0.9815], ["O", 0.9536, 0.201, 0.96], ["O", 0.5105, 0.7863, 0.1339], ["O", 0.9435, 0.3368, 0.1885], ["O", 0.9211, 0.9571, 0.436], ["O", 0.7327, 0.5263, 0.7744], ["Ti", 0.4209, 0.7242, 0.2273], ["O", 0.8529, 0.7288, 0.4118], ["O", 0.5302, 0.3827, 0.1906], ["O", 0.9945, 0.5559, 0.7384], ["O", 0.6887, 0.8643, 0.0027], ["O", 0.9419, 0.5564, 0.2727], ["O", 0.1034, 0.3864, 0.0351]]}, "run_times": ["r²SCAN and HSE06 on the channel's crystal in our DFT code (4 atoms): 11 s on 16 vCPUs (Intel Xeon).", "melt, quench and vibrations of the glass with PET-MAD, 6 runs (104 atoms): 1,478 to 1,916 s each on 4 vCPUs (AMD EPYC).", "r²SCAN relaxation of the glass in our DFT code, 6 runs (104 atoms): 357 to 1,342 s each on 16 vCPUs (AMD EPYC, Intel Xeon).", "levels of the glass in our DFT code, once with HSE06 and twice with dielectric-dependent PBE0, 6 runs (104 atoms): 288 to 648 s each on 16 vCPUs (AMD EPYC).", "melt and quench of the insulator on the channel with PET-MAD, 10 runs (284 atoms): 858 to 3,397 s each on 16 vCPUs (AMD EPYC, Intel Xeon).", "r²SCAN relaxation of the stack in our DFT code, 10 runs (374 atoms): 404 to 1,042 s each on 16 vCPUs (AMD EPYC, Intel Xeon)."]}